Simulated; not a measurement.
{"formula": "U(BH4)3", "space_group": "Fm-3c", "property": "orbital make-up of the electronic states", "method": {"name": "r²SCAN, with Löwdin's projections of the states", "program": "our DFT code", "known_error": "In our tests on 61 crystals, our DFT code and VASP agreed within 0.05 eV on a centre and 1 point on a share nine times in ten, but another choice of orbitals often changes a share by 10 to 60% of itself, and typically moves a centre by 0.1 eV, or by 0.3 for an early metal's d and 0.7 for a metal's p."}, "notes": ["Our DFT code projects the states on free atoms' orbitals, made orthogonal by Löwdin's method, and our own script averages over energy, so counts and shares are approximate.", "A shell's centre is the mean energy of the middle 80% of its filled states, over all its element's atoms, and its marks are the means around their 10% and 90% points. Its count includes its share of the bonds, so a formally empty shell has one too.", "Energies are from the valence-band top, and states are counted down to −12 eV, or −17 for U 6d and B 2p. A shell may have gaps between its marks, so its centre is a mean and needn't be a level. Weight in a distant band can pull a mark far out, and the centre too.", "In reality the 5f states of U are much changed by spin–orbit coupling and by correlation, which are left out, so their figures are only a rough guide.", "The shares of the highest filled and the lowest empty state are means over any states that are degenerate with them. Those within 0.3 eV can differ, since a flatter band nearby can outweigh that state.", "The rest of the states lies in shells that aren't named, such as most elements' outer s, or in no orbital, as between the atoms. Most metals' empty p shells aren't projected on, so their neighbours' counts and shares take in part of that weight.", "The d shell of U is wide enough to take in part of the neighbours' states, so its weight in the filled states can be too high.", "The remaining notes are on the crystal's structure and ground state.", "A partly filled 5f shell has several states in r²SCAN, and a calculation can end in one that is up to 0.1 eV per atom above the lowest, with another gap and another ranking of the magnetic orders.", "The ground state's moments on uranium are the spins alone, without the orbital moments that spin–orbit coupling brings. The real moments on uranium, and their order, may be quite different, or they may vanish.", "r²SCAN puts the filled 5f levels of uranium too high and the empty ones too low, so the real gap may be much wider than r²SCAN's.", "With spin–orbit coupling a gap in r²SCAN is usually too narrow, so it needn't be nearer the real one than the gap without.", "r²SCAN can choose the wrong magnetic order, or give one to a crystal that really has none."], "values": {"filled_shells": {"U 6d": {"electrons_per_atom": 1.6, "centre_eV": -6.12, "lower_mark_eV": -10.1, "upper_mark_eV": -4.5}, "U 5f": {"electrons_per_atom": 3.2, "centre_eV": -0.17, "lower_mark_eV": -2.6, "upper_mark_eV": 0.0}, "B 2p": {"electrons_per_atom": 2.6, "centre_eV": -4.97, "lower_mark_eV": -5.8, "upper_mark_eV": -4.3}, "H 1s": {"electrons_per_atom": 0.9, "centre_eV": -6.0, "lower_mark_eV": -10.2, "upper_mark_eV": -4.3}}, "shares_within_0.3_eV_of_the_valence_band_top_percent": {"U 5f": 96, "H 1s": 2, "U 6d": 1, "B 2p": 1}, "shares_within_0.3_eV_of_the_conduction_band_bottom_percent": {"U 5f": 76, "U 6d": 17, "B 2p": 7, "the rest": 1}, "shares_of_the_highest_filled_state_percent": {"U 5f": 96, "H 1s": 3}, "shares_of_the_lowest_empty_state_percent": {"U 6d": 72, "B 2p": 27, "the rest": 1}, "other_spins_edge_below_the_valence_band_top_eV": 3.99, "other_spins_edge_above_the_conduction_band_bottom_eV": 0.49, "top_and_bottom_have_opposite_spins": false}, "structure": {"cell": {"a": 11.362}, "sites": [["U", "8b", 0, 0, 0], ["B", "24c", 0.25, 0, 0], ["H", "96i", 0, 0.0898, 0.1897]], "relaxed_in": "r²SCAN", "starting_structure": "a calculated one from the Alexandria database"}, "ground_state": {"method": "r²SCAN", "program": "our DFT code", "energy_above_hull_meV_per_atom": 0, "magnetic_order": "ferromagnetic"}, "notes_on_the_results": {"notes": ["The remaining notes are on the crystal's structure and ground state.", "The crystal's relaxation began in space group R-3c with 32 atoms in the primitive cell, and ended within 0.03 Å of the higher symmetry of space group Fm-3c."]}, "run_times": {"this_property": ["Our DFT code, r²SCAN single point with density of states (32 atoms, 4×4×4 k-mesh, 9×9×9 k-mesh for the density of states, spin-polarised): 43 s on 16 vCPUs (Intel Xeon)."]}}